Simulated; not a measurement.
{"material": "amorphous Ta₅₈Ga₁₉Ti₁₆Nb₇ oxide", "nominal_atomic_percent": {"Ga": 5.88, "Nb": 2.17, "O": 69.04, "Ta": 17.96, "Ti": 4.95}, "how_its_cells_were_made": "The learned potential PET-MAD-S 1.6 cooled 6 melts of about 100 atoms (starting temperature 3800 to 4200 K) at 83 to 93 K/ps, with its pressure corrected to DFT's, to 45% of their starting temperature, and then to 300 K in a few ps. VASP, in r²SCAN+rVV10 without spin, then relaxed each glass's atoms and volume at 0 K. Springs kept the hot anions from pairing. So fast a quench leaves more disorder than a real glass has, and the composition may really crystallise or unmix.", "cells": 6, "density": {"method": "The volume that VASP's r²SCAN+rVV10 gave after the learned potential's quench.", "known_error": "It was 4% from the measured density (root mean square) in 45 oxide glasses and dense films.", "g_per_cm3": 6.51}, "thermal_conductivity": {"method": "Calculated by the harmonic theory of Allen and Feldman, in r²SCAN+rVV10 without spin, by our plane-wave PAW DFT code. That relaxed each cell's atoms again at its volume, to 0.003 eV/Å, and found its force constants by perturbation theory, at 500 eV and Γ. They were interpolated to 4×4×4 wavevectors, with the long-ranged forces of the Born charges. A mode's diffusivity sums its couplings to the others by the heat flux, and we gave that sum's delta function a Gaussian's standard deviation of 1.1 meV, which is four spacings of the lower half of the modes. The modes have Bose–Einstein statistics, and the structure is frozen at every temperature. Anharmonicity, the long free paths of sound waves, any electrons' heat and a film's interfaces are left out.", "known_error": "It usually reads low, and it failed its check on films. For about 55 bulk oxide glasses at room temperature, it gave a median 0.8 of the measured value, and 0.65 to 1.1 for eight in ten. About a quarter of those were measured as diffusivities, which we multiplied by our own heat capacities. For 19 oxide and nitride films the median was 0.8 too, but that range was 0.5 to 1.6, and it predicted the changes between one laboratory's films no better than assuming none. In–Zn and In–Ga–Zn oxides read 0.45 to 0.75, and no oxide of Hf or Zr could be checked. Other temperatures are nearly unchecked, and the cold values can be much lower still, as Si₃N₄'s was at 100 K.", "numerical_tests": "In tests on three to fourteen oxide cells each, other k-points, a higher cutoff or HSE06 moved the value at 300 K by under 2%. Twice the atoms moved Al₂O₃'s by 2%, and SiO₂'s by −1 ± 8%. VASP's force constants, with our own sum, agreed within 3% in two cells.", "cautions": ["Some of these results are doubtful; see the notes after them."], "at_300_k_w_per_m_k": 0.753, "its_standard_error_over_the_cells": 0.02, "by_cell_at_300_k_w_per_m_k": {"1": 0.737, "2": 0.803, "3": 0.816, "4": 0.704, "5": 0.71, "6": 0.746}, "thermal_diffusivity_at_300_k_mm2_per_s": 0.328, "by_temperature_w_per_m_k": {"100 K": 0.39, "150 K": 0.528, "200 K": 0.626, "250 K": 0.699, "300 K": 0.753, "400 K": 0.824, "500 K": 0.866, "600 K": 0.892}, "notes_on_the_results": {"cautions": ["In cells 3, 4, 5 and 6, some interpolated modes away from Γ are imaginary, and are left out.", "In cell 6, halving or doubling the Gaussian changes the value at 100 K by 12%."]}}, "minimum_thermal_conductivity": {"method": "Cahill and Pohl's formula, for comparison, with the speeds of sound from Voigt's averages of VASP's r²SCAN+rVV10 elastic constants. For those a learned potential proposed how the ions follow a strain.", "known_error": "For about 75 oxides and nitrides, the value at 300 K was a median 1.0 times the measured one, and 0.7 to 1.6 for eight in ten. Such cells' Young's moduli average about a fifth under the measured ones, so the speeds are probably a tenth low.", "longitudinal_and_transverse_speeds_km_per_s": [4.41, 2.42], "at_300_k_w_per_m_k": 0.84, "at_high_temperature_w_per_m_k": 0.92}, "thermodynamics": {"method": "Our harmonic sums over the same r²SCAN+rVV10 modes of our DFT code, at constant volume.", "known_error": "They weren't checked against measurements. They leave out anharmonicity, expansion, the glass transition and the configurational entropy.", "heat_capacity_j_per_g_k": {"100 K": 0.149, "150 K": 0.221, "200 K": 0.277, "250 K": 0.32, "300 K": 0.352, "400 K": 0.395, "500 K": 0.42, "600 K": 0.436}, "vibrational_entropy_at_300_k_j_per_k_and_mole_of_atoms": 19.7, "zero_point_energy_mev_per_atom": 72.4}, "vibrations": {"method": "Our sums over the same harmonic r²SCAN+rVV10 modes and Allen–Feldman diffusivities of our DFT code, with the cells pooled. A participation ratio is 1 where all atoms share a mode's energy equally.", "known_error": "They weren't checked against measurements. In four cells of various glasses, VASP's wavenumbers agreed within about 5 cm⁻¹ (root mean square). So small a cell describes the lowest band poorly, and overstates a localised mode's participation ratio.", "columns": ["per cent of the modes", "their mean diffusivity in mm²/s", "per cent of the conductivity at 300 K", "their mean participation ratio at Γ", "per cent of the infrared intensity at Γ, by the Born charges of every cell"], "by_wavenumber_per_cm": {"0 to 100": [9.8, 0.562, 22.5, 0.25, 0.7], "100 to 200": [17.7, 0.363, 25.5, 0.37, 4.1], "200 to 300": [16.7, 0.322, 19.9, 0.41, 11.9], "300 to 400": [13.9, 0.276, 12.7, 0.36, 13.2], "400 to 500": [12.2, 0.197, 6.9, 0.28, 13.1], "500 to 600": [8.5, 0.202, 4.1, 0.19, 18.7], "600 to 700": [7.5, 0.249, 3.7, 0.19, 19.0], "700 to 800": [4.7, 0.273, 2.0, 0.21, 10.9], "800 to 900": [4.3, 0.344, 1.8, 0.21, 5.6], "900 to 1000": [4.3, 0.223, 0.9, 0.13, 2.6], "1000 to 1100": [0.3, 0.052, 0.0, 0.07, 0.1]}}, "dielectric_response": {"method": "Perturbation theory in r²SCAN+rVV10 by our DFT code, on a shifted 2×2×2 mesh, with the ions' part from the harmonic modes at Γ. One soft mode can dominate that part in a cell, so these are medians over every cell.", "known_error": "These weren't themselves checked against measurements. In 356 oxide cells both constants were a median 2% above those of a method in VASP, whose static constant erred by about 25% against measured oxides. That one was 1.6 to 1.8 times too high for five of nine films with much La or Zr, and only 0.4 to 0.6 of the four highest measured constants, those of Nb₂O₅, SrTa₂O₆, LaLuO₃ and a bismuth borate.", "electronic_dielectric_constant": 4.39, "static_dielectric_constant": 19.4, "mean_born_charges_e": {"Ga": 3.36, "Nb": 5.77, "O": -2.44, "Ta": 6.17, "Ti": 5.04}}, "run_times": ["r²SCAN+rVV10 relaxation, perturbation theory with a field and Allen–Feldman sums in our DFT code, 6 runs (100 to 101 atoms): 531 to 640 s each on 16 vCPUs (AMD EPYC, Intel Xeon)."]}